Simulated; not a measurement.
{"formula": "C7H14Cl2N4O2Zn", "space_group": "P-1", "property": "orbital make-up of the electronic states", "method": {"name": "r²SCAN+rVV10, with Löwdin's projections of the states", "program": "our DFT code", "known_error": "In our tests on 61 crystals, our DFT code and VASP agreed within 0.05 eV on a centre and 1 point on a share nine times in ten, but another choice of orbitals often changes a share by 10 to 60% of itself, and typically moves a centre by 0.1 eV, or by 0.3 for an early metal's d and 0.7 for a metal's p."}, "notes": ["Our DFT code projects the states on free atoms' orbitals, made orthogonal by Löwdin's method, and our own script averages over energy, so counts and shares are approximate.", "A shell's centre is the mean energy of the middle 80% of its filled states, over all its element's atoms, and its marks are the means around their 10% and 90% points. Its count includes its share of the bonds, so a formally empty shell has one too.", "In our tests against measurement (in arXiv:1505.05245 and arXiv:2007.11150), r²SCAN put the d states of Zn and Cd 1.6 to 3.2 eV too high.", "Energies are from the valence-band top, and states are counted down to −12 eV, or −17 for Zn 3d. A shell may have gaps between its marks, so its centre is a mean and needn't be a level. Weight in a distant band can pull a mark far out, and the centre too.", "The shares of the highest filled and the lowest empty state are means over any states that are degenerate with them. Those within 0.3 eV can differ, since a flatter band nearby can outweigh that state.", "The rest of the states lies in shells that aren't named, such as most elements' outer s, or in no orbital, as between the atoms. Most metals' empty p shells aren't projected on, so their neighbours' counts and shares take in part of that weight.", "The remaining notes are on the crystal's structure and ground state.", "In a crystal of molecules, the gap in r²SCAN+rVV10 was typically 35 to 45% narrower than by G₀W₀ in our tests."], "caution": "Some of these results are doubtful; see the notes after them.", "values": {"filled_shells": {"Zn 3d": {"electrons_per_atom": 10.0, "centre_eV": -5.22, "lower_mark_eV": -5.9, "upper_mark_eV": -3.4}, "C 2p": {"electrons_per_atom": 2.6, "centre_eV": -5.49, "lower_mark_eV": -8.9, "upper_mark_eV": -2.9}, "O 2p": {"electrons_per_atom": 4.3, "centre_eV": -4.58, "lower_mark_eV": -9.5, "upper_mark_eV": -0.7}, "N 2p": {"electrons_per_atom": 3.8, "centre_eV": -4.92, "lower_mark_eV": -9.7, "upper_mark_eV": -0.5}, "H 1s": {"electrons_per_atom": 0.6, "centre_eV": -5.78, "lower_mark_eV": -10.0, "upper_mark_eV": -2.7}, "Cl 3p": {"electrons_per_atom": 5.7, "centre_eV": -1.69, "lower_mark_eV": -3.6, "upper_mark_eV": -1.0}}, "shares_within_0.3_eV_of_the_valence_band_top_percent": {"N 2p": 50, "O 2p": 23, "C 2p": 14, "H 1s": 8, "Cl 3p": 2, "the rest": 2}, "shares_within_0.3_eV_of_the_conduction_band_bottom_percent": {"C 2p": 45, "N 2p": 32, "H 1s": 10, "Cl 3p": 1, "the rest": 12}, "shares_of_the_highest_filled_state_percent": {"N 2p": 46, "O 2p": 27, "C 2p": 15, "H 1s": 8, "Cl 3p": 1, "the rest": 2}, "shares_of_the_lowest_empty_state_percent": {"C 2p": 47, "N 2p": 33, "H 1s": 6, "Cl 3p": 1, "the rest": 12}}, "structure": {"cell": {"a": 7.525, "b": 7.642, "c": 10.451, "alpha": 90.04, "beta": 90.79, "gamma": 90.58}, "sites": [["Zn", "2i", 0.2272, 0.1885, 0.3946], ["C", "2i", 0.1873, 0.3035, 0.8577], ["C", "2i", 0.2291, 0.1811, 0.9684], ["C", "2i", 0.3241, 0.2714, 0.6454], ["C", "2i", 0.3404, 0.7909, 0.7271], ["C", "2i", 0.3655, 0.7268, 0.5941], ["C", "2i", 0.4656, 0.7724, 0.0562], ["C", "2i", 0.4948, 0.6446, 0.1651], ["O", "2i", 0.3909, 0.2299, 0.0311], ["O", "2i", 0.478, 0.3068, 0.5846], ["N", "2i", 0.1888, 0.2101, 0.5807], ["N", "2i", 0.23, 0.6487, 0.5347], ["N", "2i", 0.3368, 0.3111, 0.7703], ["N", "2i", 0.4788, 0.2436, 0.456], ["H", "2i", 0.0661, 0.2617, 0.8083], ["H", "2i", 0.078, 0.1805, 0.6311], ["H", "2i", 0.1167, 0.6257, 0.584], ["H", "2i", 0.1259, 0.1877, 0.0405], ["H", "2i", 0.166, 0.4356, 0.895], ["H", "2i", 0.2352, 0.608, 0.4427], ["H", "2i", 0.2378, 0.0457, 0.9335], ["H", "2i", 0.2549, 0.9056, 0.7236], ["H", "2i", 0.2714, 0.6908, 0.7825], ["H", "2i", 0.3457, 0.7351, 0.0022], ["H", "2i", 0.3855, 0.6517, 0.2313], ["H", "2i", 0.4483, 0.9049, 0.0944], ["H", "2i", 0.4666, 0.8246, 0.7736], ["H", "2i", 0.5009, 0.5107, 0.1283], ["Cl", "2i", 0.1129, 0.4151, 0.2813], ["Cl", "2i", 0.1791, 0.9466, 0.2834]], "relaxed_in": "r²SCAN+rVV10", "starting_structure": "a measured one from the Crystallography Open Database"}, "ground_state": {"method": "r²SCAN+rVV10", "program": "our DFT code", "energy_above_hull_meV_per_atom": 228, "magnetic_order": "none"}, "notes_on_the_results": {"notes": ["What a shell has below the lowest energy that is counted, as in the 2s bands of N, O and F, is left out, so its count can be short. That limit may run through a band here, so the marks and centres of H 1s may depend on it.", "The remaining notes are on the crystal's structure and ground state.", "Its volume ends 5% smaller than in the measured structure from which it began. The calculation leaves out thermal and zero-point expansion."]}, "run_times": {"this_property": ["Our DFT code, r²SCAN+rVV10 single point with density of states (60 atoms, 48 k-points, 384-point k-mesh for the density of states): 1.7 min on 16 vCPUs (AMD EPYC)."]}}